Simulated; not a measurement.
{"formula": "BN", "crystal": "cubic BN", "space_group": "F-43m", "property": "how much a point defect lowers the lattice thermal conductivity", "of": {"defect": "Zr on B's site", "site": "4a (0, 0, 0)", "charge": 1, "unpaired_electrons": 0, "guest's_distance_from_that_site_in_r²SCAN_Å": 0.01, "masses_amu": {"Zr": 91.2, "B": 10.8}, "1e20_per_cm3_as_percent_of_the_atoms": 0.059}, "series": ["Defects on B's site in cubic BN, at a charge of +1, as scatterers of heat", "Zr on B's site in cubic BN, at each charge, as a scatterer of heat", "Zr on B's site in different crystals, at a charge of +1, as a scatterer of heat"], "method": {"programs": "VASP 6.6.1 for the forces, phono3py 4.13 for three-phonon scattering and the Boltzmann equation, FourPhonon 1.3 for four-phonon scattering, and our own scripts for the sum over the three lowest branches, isotope scattering (by Tamura's formula), relaxations, force constants and T-matrix", "steps": ["The defect's spin and starting structure were taken from a separate search of ours in VASP, among several structures. By that search's energies in r²SCAN, set against HSE06's band edges, this is its stable charge for Fermi levels from 0 to 4.87 eV above the valence-band top, in a gap of 5.79 eV.", "It was relaxed in r²SCAN in supercells of 64 and 216 sites, and from r²SCAN's structure in HSE06 and in PBEsol in 64, each at that method's own lattice constants, in a uniform background charge. Since one k-point can distort a defect in the small supercell, r²SCAN relaxed it there with 4 symmetric ones, and the force that one alone then leaves was taken out of the other two methods' relaxations. Its distances and stretching constants are given for the large supercell in r²SCAN, and for the small one in the other two.", "In each of those, force constants were calculated for the guest and its first neighbours, and for any far-moved or spin-bearing atoms and their neighbours, by moves of ±0.02 Å, with symmetry used for equivalent atoms. In r²SCAN's small supercell that was done for the nearest 17 atoms, out to about the second neighbours, and every method takes the outer ones' part from there. HSE06 and PBEsol take the change from the small supercell to the large one from r²SCAN. Further out, to about 7 Å, the change in the force constants comes from the defect's strain and the pure crystal's third-order constants.", "Each phonon's rate of scattering is the T-matrix's, which holds to all orders for one defect in an endless crystal (after Mingo and others, 2010). It's averaged over the defect's orientations, multiplied by the concentration, and added to the phonon's other rates. A rate that is given for a frequency is a weighted mean over the phonons within about 12% of it, each scaled to it as the fourth power (or within about 20% and as the square, for the pure crystal's). So near a sharp resonance it can be far from the rate at that very frequency. Mass and bonds interfere, so their separate parts don't add up to the whole. A resonance here is a frequency at which one scattering channel's phase shift rises through an odd multiple of π/2, where that channel scatters as strongly as it can. It may be sharp or very broad, and is counted only if the shift goes on by at least 0.1π before it falls back. The shifts are found with the crystal's spectrum smoothed over about 0.2% of its highest frequency, so a resonance that needs a sharper feature of that spectrum, such as a flat band's edge, isn't counted. In 200 tests on coarser grids of frequencies and wavevectors, 96% gave the same result within 3%. In the others the lowest resonance moved by up to 60%, or was found on only one grid.", "The pure crystal was relaxed in each method, at 0 K and with no thermal expansion. HSE06's was relaxed in r²SCAN with the hybrid's change in the forces and stress added, as found in a supercell of 64 atoms.", "Its harmonic force constants come from moving each atom by ±0.02 Å, in r²SCAN in a supercell of 216 atoms. HSE06's and PBEsol's are those, plus the method's own difference from r²SCAN in 64 atoms. Each supercell has one k-point, away from Γ, and a cutoff of 420 eV. The dipoles' long-range part has VASP's Born charges in PBEsol, and the electronic permittivity in r²SCAN from our DFT code. It's multiplied by 0.97 in HSE06 and 0.83 in PBEsol, as fitted to their distant force constants.", "Its third- and fourth-order constants were fitted to the forces in small, randomly shaken supercells, in r²SCAN and in PBEsol. HSE06 has no fit of its own. It takes r²SCAN's, with the third order multiplied by 1.06, the ratio of the two methods' cubic forces in one shaken supercell.", "The conductivity is the lattice's alone, with three-phonon, four-phonon and natural isotope scattering, and is a mean over directions unless one is named. Relaxation times were summed over a mesh of 29,791 wavevectors, except in the three lowest branches, which our own script summed over 6,000 distinct ones that crowd towards Γ. There the three- and four-phonon rates are interpolated, with the three-phonon ones near Γ calculated on meshes two and four times as fine. For longer waves than were calculated, both are taken to fall as the square of the frequency. What the full solution of the Boltzmann equation adds to the relaxation times' result was taken from a mesh of 9,261 wavevectors, and the tunnelling between branches was added."], "known_error": "This method missed our pass mark against measurements at 300 K. For 11 impurities that give few free carriers, r²SCAN's added thermal resistivity is typically off by a factor of 1.6, either way, where the mark was 1.5. The worst three are off by 2.5 to 3, and the conductivity itself typically by 22%. Of 21 pairs of their samples that differ clearly, 15 are in the right order. A twelfth impurity gave no result. It's much worse for dopants that give free carriers. For five in Si, 3C-SiC and GaN, the measured added resistivity is typically four times r²SCAN's, and can be far more, probably because the carriers' own scattering is left out. So these values aren't those of a crystal with that many free carriers. The change in the force constants is cut off beyond the nearest atoms, in every method alike. Against r²SCAN's own forces for a frozen sound wave, on ten dopants, that put the bonds' part of the scattering off by about 10% in the middle of the acoustic band, and by a typical factor of 1.5 (2.7 at worst) at the lowest frequencies tested, either way. Against published calculations of 12 defects, r²SCAN's added resistivity is within 40% for nine. For three shallow dopants it's about two to four times smaller than theirs, which we haven't explained."}, "results": {"r²SCAN": {"mean_conductivity_at_300_K_without_free_carriers_W_per_m_K": {"pure": 788, "1e17 per cm³": 782, "1e18 per cm³": 748, "1e19 per cm³": 594, "1e20 per cm³": 261, "1e21 per cm³": 63.2}, "defects_per_cm3_that_lower_it_by": {"a tenth": 2.5e+18, "half": 4.1e+19}, "with_1e20_defects_per_cm3": {"fall_at_300_K_percent": 67, "added_thermal_resistivity_at_300_K_m_K_per_kW": 2.6, "conductivity_at_300_K_with_part_of_the_scattering_W_per_m_K": {"the change of mass alone": 327, "the change of the bonds alone": 272}, "other_conductivities_W_per_m_K": {"at 200 K": {"pure": 1530, "with_defects": 305}, "at 400 K": {"pure": 588, "with_defects": 251}, "at 600 K": {"pure": 414, "with_defects": 225}, "with boundaries that limit free paths to 20 nm, at 300 K": {"pure": 67.5, "with_defects": 54.1}, "with boundaries that limit free paths to 100 nm, at 300 K": {"pure": 216, "with_defects": 124}, "with boundaries that limit free paths to 1000 nm, at 300 K": {"pure": 535, "with_defects": 195}}, "below_which_half_of_the_heat_is_carried_by_relaxation_times_at_300_K": {"frequency_THz": {"pure": 11}, "free_path_nm": {"pure": 270}}, "mean_scattering_rates_of_phonons_at_300_K_per_ns": {"3 THz": {"by_the_defects": 8.0, "by_their_mass_alone": 1.3, "by_their_bonds_alone": 1.7, "in_the_pure_crystal": 5.4}, "4 THz": {"by_the_defects": 210, "by_their_mass_alone": 5.6, "by_their_bonds_alone": 6.5, "in_the_pure_crystal": 9.0}, "6 THz": {"by_the_defects": 130, "by_their_mass_alone": 110, "by_their_bonds_alone": 64, "in_the_pure_crystal": 19}, "8 THz": {"by_the_defects": 73, "by_their_mass_alone": 580, "by_their_bonds_alone": 450, "in_the_pure_crystal": 27}, "12 THz": {"by_the_defects": 110, "by_their_mass_alone": 81, "by_their_bonds_alone": 210, "in_the_pure_crystal": 39}, "16 THz": {"by_the_defects": 130, "by_their_mass_alone": 60, "by_their_bonds_alone": 140, "in_the_pure_crystal": 69}}}, "lowest_resonance": {"frequency_THz": 4.6}, "the_guest's_neighbours": [{"to": "4 N", "distance_Å": 1.91, "stretching_constant_eV_per_Å2": 28.3}], "B's_neighbours_in_the_pure_crystal": [{"to": "4 N", "distance_Å": 1.56, "stretching_constant_eV_per_Å2": 9.3}], "principal_stiffnesses_against_moving_that_atom_alone_eV_per_Å2": {"Zr": [41.6, 41.6, 41.6], "B in the pure crystal": [33.1, 33.1, 33.1]}}, "HSE06": {"mean_conductivity_at_300_K_without_free_carriers_W_per_m_K": {"pure": 879, "1e17 per cm³": 872, "1e18 per cm³": 833, "1e19 per cm³": 655, "1e20 per cm³": 282, "1e21 per cm³": 68.6}, "defects_per_cm3_that_lower_it_by": {"a tenth": 2.4e+18, "half": 3.9e+19}, "with_1e20_defects_per_cm3": {"fall_at_300_K_percent": 68, "added_thermal_resistivity_at_300_K_m_K_per_kW": 2.4, "conductivity_at_300_K_with_part_of_the_scattering_W_per_m_K": {"the change of mass alone": 349, "the change of the bonds alone": 292}, "other_conductivities_W_per_m_K": {"at 200 K": {"pure": 1720, "with_defects": 328}, "at 400 K": {"pure": 651, "with_defects": 272}, "at 600 K": {"pure": 460, "with_defects": 246}, "with boundaries that limit free paths to 20 nm, at 300 K": {"pure": 69.4, "with_defects": 55.9}, "with boundaries that limit free paths to 100 nm, at 300 K": {"pure": 226, "with_defects": 131}, "with boundaries that limit free paths to 1000 nm, at 300 K": {"pure": 579, "with_defects": 208}}, "below_which_half_of_the_heat_is_carried_by_relaxation_times_at_300_K": {"frequency_THz": {"pure": 11}, "free_path_nm": {"pure": 310}}, "mean_scattering_rates_of_phonons_at_300_K_per_ns": {"3 THz": {"by_the_defects": 9.1, "by_their_mass_alone": 1.2, "by_their_bonds_alone": 1.8, "in_the_pure_crystal": 4.7}, "4 THz": {"by_the_defects": 380, "by_their_mass_alone": 5.2, "by_their_bonds_alone": 7.2, "in_the_pure_crystal": 8.4}, "6 THz": {"by_the_defects": 100, "by_their_mass_alone": 95, "by_their_bonds_alone": 77, "in_the_pure_crystal": 16}, "8 THz": {"by_the_defects": 68, "by_their_mass_alone": 620, "by_their_bonds_alone": 540, "in_the_pure_crystal": 23}, "12 THz": {"by_the_defects": 110, "by_their_mass_alone": 86, "by_their_bonds_alone": 200, "in_the_pure_crystal": 35}, "16 THz": {"by_the_defects": 130, "by_their_mass_alone": 62, "by_their_bonds_alone": 140, "in_the_pure_crystal": 65}}}, "lowest_resonance": {"frequency_THz": 4.4}, "the_guest's_neighbours": [{"to": "4 N", "distance_Å": 1.9, "stretching_constant_eV_per_Å2": 30.1}], "B's_neighbours_in_the_pure_crystal": [{"to": "4 N", "distance_Å": 1.56, "stretching_constant_eV_per_Å2": 10.5}], "principal_stiffnesses_against_moving_that_atom_alone_eV_per_Å2": {"Zr": [42.0, 42.0, 42.0], "B in the pure crystal": [34.8, 34.8, 34.8]}}, "PBEsol": {"mean_conductivity_at_300_K_without_free_carriers_W_per_m_K": {"pure": 844, "1e17 per cm³": 838, "1e18 per cm³": 801, "1e19 per cm³": 634, "1e20 per cm³": 276, "1e21 per cm³": 67.9}, "defects_per_cm3_that_lower_it_by": {"a tenth": 2.5e+18, "half": 4e+19}, "with_1e20_defects_per_cm3": {"fall_at_300_K_percent": 67, "added_thermal_resistivity_at_300_K_m_K_per_kW": 2.4, "conductivity_at_300_K_with_part_of_the_scattering_W_per_m_K": {"the change of mass alone": 339, "the change of the bonds alone": 288}, "other_conductivities_W_per_m_K": {"at 200 K": {"pure": 1640, "with_defects": 324}, "at 400 K": {"pure": 626, "with_defects": 265}, "at 600 K": {"pure": 436, "with_defects": 236}, "with boundaries that limit free paths to 20 nm, at 300 K": {"pure": 69.5, "with_defects": 55.9}, "with boundaries that limit free paths to 100 nm, at 300 K": {"pure": 225, "with_defects": 130}, "with boundaries that limit free paths to 1000 nm, at 300 K": {"pure": 566, "with_defects": 205}}, "below_which_half_of_the_heat_is_carried_by_relaxation_times_at_300_K": {"frequency_THz": {"pure": 11}, "free_path_nm": {"pure": 290}}, "mean_scattering_rates_of_phonons_at_300_K_per_ns": {"3 THz": {"by_the_defects": 9.6, "by_their_mass_alone": 1.3, "by_their_bonds_alone": 1.9, "in_the_pure_crystal": 5.2}, "4 THz": {"by_the_defects": 420, "by_their_mass_alone": 6.0, "by_their_bonds_alone": 7.2, "in_the_pure_crystal": 9.2}, "6 THz": {"by_the_defects": 100, "by_their_mass_alone": 130, "by_their_bonds_alone": 78, "in_the_pure_crystal": 17}, "8 THz": {"by_the_defects": 68, "by_their_mass_alone": 520, "by_their_bonds_alone": 510, "in_the_pure_crystal": 23}, "12 THz": {"by_the_defects": 120, "by_their_mass_alone": 78, "by_their_bonds_alone": 190, "in_the_pure_crystal": 37}, "16 THz": {"by_the_defects": 130, "by_their_mass_alone": 63, "by_their_bonds_alone": 130, "in_the_pure_crystal": 69}}}, "lowest_resonance": {"frequency_THz": 4.4}, "the_guest's_neighbours": [{"to": "4 N", "distance_Å": 1.9, "stretching_constant_eV_per_Å2": 28.8}], "B's_neighbours_in_the_pure_crystal": [{"to": "4 N", "distance_Å": 1.56, "stretching_constant_eV_per_Å2": 10.0}], "principal_stiffnesses_against_moving_that_atom_alone_eV_per_Å2": {"Zr": [40.4, 40.4, 40.4], "B in the pure crystal": [33.0, 33.0, 33.0]}}}, "agreement": "At 300 K, 1e20 of these defects per cm³ lower the mean conductivity by 67% in r²SCAN, 68% in HSE06 and 67% in PBEsol. So the methods agree closely on the added resistivity, whose largest value is 1.07 times the smallest. Beside that of the B that it replaces, the guest's mean stiffness is 26% higher in r²SCAN, 21% higher in HSE06 and 22% higher in PBEsol. In every method the changes of mass and of the bonds scatter about equally. The lowest resonance is at 4.6 THz in r²SCAN, 4.4 THz in HSE06 and 4.4 THz in PBEsol.", "structure": {"host": {"cell_in_Å": {"r²SCAN": {"a": 3.613}, "HSE06": {"a": 3.597}, "PBEsol": {"a": 3.607}}, "sites_in_r²SCAN": [["B", "4a", 0.0, 0.0, 0.0], ["N", "4c", 0.25, 0.25, 0.25]], "starting_structure": "a measured one from the Crystallography Open Database"}, "the_guest's_place_in_r²SCAN_as_fractions_of_the_cell": [0.001, 0.001, 0.999], "nearby_atoms_in_r²SCAN_in_Å_from_the_guest_with_x_along_a_and_y_in_the_plane_of_a_and_b": [["Zr", 0.0, 0.0, 0.0], ["N", 1.1, 1.1, 1.11], ["N", -1.11, 1.1, -1.1], ["N", 1.1, -1.11, -1.1], ["N", -1.11, -1.11, 1.11], ["B", 1.87, 1.87, 0.03], ["B", -0.03, 1.87, -1.87], ["B", 1.87, -0.03, -1.87], ["B", -1.88, -1.88, 0.03], ["B", -1.88, 0.02, -1.87], ["B", 1.87, 0.02, 1.88], ["B", -0.03, -1.88, 1.88], ["B", 1.87, -1.88, -0.02], ["B", 0.02, -1.88, -1.87], ["B", -1.88, 1.87, -0.02], ["B", -1.88, -0.03, 1.88], ["B", 0.02, 1.87, 1.88]]}, "notes": {"on all the methods": ["These values are for this defect alone, spread at random, with no clusters or precipitates. The higher concentrations may be far more than the crystal can dissolve.", "A charged defect comes with free carriers or with other defects that balance its charge, and their own scattering is left out, as is any heat that carriers conduct. For a shallow dopant, the free carriers can scatter more than the dopant does.", "The charge's pull on the ions is included only within the supercell. In 16 tests in r²SCAN, carrying it on to 11 Å by Coulomb's law typically raised the added resistivity by about 10% (from −4 to +21%), so it's probably a little low here, unless other charges screen that pull. The rates at the lowest frequencies typically rose by half, and at most nearly threefold, while some others fell. In 56 more tests it moved the lowest resonance by over 10% in about a tenth, and at most by a factor of two.", "Spin–orbit coupling is left out.", "In r²SCAN, the added resistivity at 1e20 per cm³ changes by 1.8% without the finest mesh of wavevectors, by relaxation times, and by 2.4% if the second neighbours' own force constants come from the strain alone.", "In the small supercell, one k-point leaves a force of up to 0.35 eV/Å in r²SCAN on the structure that was relaxed with several. So the defect feels its periodic images strongly there, and the other methods' differences from r²SCAN are less sure.", "The pure crystal's own force constants and scattering rates were calculated once beforehand, in 86 core-hours, which the runs below leave out.", "VASP prints its BRMIX warning once in a charged cell's first, rough run, since that starts from neutral atoms' density. That one is harmless."]}, "run_times": ["r²SCAN relaxation in VASP (64 atoms): 308 s on 32 vCPUs (AMD EPYC).", "r²SCAN relaxation in VASP, 2 runs (64 to 216 atoms): 36 to 975 s each on 16 vCPUs (AMD EPYC, Intel Xeon).", "r²SCAN force constants in VASP, 3 runs (64 to 216 atoms): 379 to 2,048 s each on 16 vCPUs (AMD EPYC, Intel Xeon).", "the change in the force constants, and the supercell's stability, 4 runs: 1 to 2 s each on 4 vCPUs (AMD EPYC, Intel Xeon).", "the T-matrix, and the Boltzmann equation in phono3py, 3 runs: 282 to 419 s each on 16 vCPUs (AMD EPYC, Intel Xeon).", "the scattering's phase shifts, for any resonances, 3 runs: 89 to 107 s each on 16 vCPUs (AMD EPYC).", "HSE06 relaxation in VASP (64 atoms): 164 s on 16 vCPUs (AMD EPYC).", "HSE06 force constants in VASP (64 atoms): 582 s on 16 vCPUs (AMD EPYC).", "PBEsol relaxation in VASP (64 atoms): 47 s on 16 vCPUs (AMD EPYC).", "PBEsol force constants in VASP (64 atoms): 115 s on 16 vCPUs (Intel Xeon)."]}